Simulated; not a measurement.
{"formula": "Li3NpPu2Te6", "space_group": "C2/m", "property": "electric field gradients and quadrupole couplings", "method": {"name": "r²SCAN+rVV10", "program": "dft", "known_error": "In our tests on 74 crystals, none a known magnet or with a U, 83 quadrupole couplings lay typically 10% from the measured ones, but small ones can be far off, and in four salts with nearly degenerate d orbitals Fe's Mössbauer splittings were mostly 1.6 to 3 times too large."}, "notes": ["The gradients are for atoms at rest. Vzz is the tensor's principal value of largest size. A coupling is the size of eQVzz/h, for the isotope's tabulated quadrupole moment Q (Stone, IAEA, INDC(NDS)-0833, 2021). A site's number counts its element's sites in the structure's order.", "Spin–orbit coupling is left out, which can move the gradients at and beside Np, Pu and Te. In our tests it moved some heavy elements' by next to nothing, and Bi's in Bi₂Se₃ by over half.", "The remaining notes are on the crystal's structure and ground state.", "A partly filled 5f shell has several states in r²SCAN, and a calculation can end in one that is up to 0.1 eV per atom above the lowest, with another gap and another ranking of the magnetic orders.", "The ground state's moments on neptunium and plutonium are the spins alone, without the orbital moments that spin–orbit coupling brings. The real moments on neptunium and plutonium, and their order, may be quite different, or they may vanish.", "r²SCAN+rVV10 can choose the wrong magnetic order, or give one to a crystal that really has none."], "caution": "Some of these results are doubtful; see the notes after them.", "values": {"sites": {"Li1": {"Vzz_1e21_V_per_m2": 0.007, "asymmetry": 0.87, "Vzz_axis": "at 71° to its shortest bond (to Te)", "isotope": "7Li", "quadrupole_coupling_size_MHz": 0.0069, "highest_NQR_line_MHz": 0.0039}, "Li2": {"Vzz_1e21_V_per_m2": 0.008, "asymmetry": 0.97, "isotope": "7Li", "quadrupole_coupling_size_MHz": 0.0074, "highest_NQR_line_MHz": 0.0043}, "Np": {"Vzz_1e21_V_per_m2": null}, "Pu": {"Vzz_1e21_V_per_m2": null}, "Te1": {"Vzz_1e21_V_per_m2": -1.47, "asymmetry": 0.24}, "Te2": {"Vzz_1e21_V_per_m2": 1.55, "asymmetry": 0.73}}}, "structure": {"cell": {"a": 7.691, "b": 13.266, "c": 7.446, "beta": 109.97}, "sites": [["Li", "2a", 0, 0, 0], ["Li", "4g", 0, 0.3337, 0], ["Np", "2d", 0, 0.5, 0.5], ["Pu", "4h", 0, 0.1668, 0.5], ["Te", "4i", 0.2514, 0, 0.7585], ["Te", "8j", 0.2475, 0.1668, 0.2402]], "relaxed_in": "r²SCAN+rVV10", "starting_structure": "a calculated one from the Alexandria database"}, "ground_state": {"method": "r²SCAN+rVV10", "program": "dft", "energy_above_hull_meV_per_atom": 7, "magnetic_order": "ferromagnetic", "kind_of_order_is_decided_in_this_method": false}, "notes_on_the_results": {"notes": ["In 10²¹ V/m², Vzz comes out as +2.81 (asymmetry 0.53) at Np and −5.4 (asymmetry 0.99) at Pu. That isn't given as a value, since the f shell may be partly filled, and this calculation can't be relied on for which of its orbitals are filled.", "The gradients are those of the magnetic state, whose order, uneven filling of the orbitals or slight distortion can give a site a gradient or an asymmetry that the structure's symmetry forbids. Where it makes a site's atoms differ, the largest is given. Vzz runs from −1.43 to +1.55 at Te2. An NQR line leaves out the hyperfine field of that order, which would split it.", "Where the asymmetry is near 1, Vzz's sign and axis say little.", "The remaining notes are on the crystal's structure and ground state.", "The magnetic order is undecided, since an order that lay near or below parallel spins in rougher runs has no final run on this structure.", "In r²SCAN+rVV10, a gap as narrow as this crystal's is often half the real one, or less."]}, "run_times": {"this_property": ["r²SCAN+rVV10 single point with electric field gradients, with its SCF unconverged, 2 runs (24 atoms, 80 k-points, spin-polarised): 19 to 41 min each on 16 vCPUs (Intel Xeon).", "r²SCAN+rVV10 single point with electric field gradients (24 atoms, 80 k-points, spin-polarised): 40 min on 32 vCPUs (Intel Xeon).", "Together these used 37 vCPU-hours."]}}